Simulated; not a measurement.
{"molecule": "TiCl4(OMe2)", "what": "How tetrachloro(dimethyl ether)titanium ionises, takes up an electron and breaks into ions, in the gas", "formula": "C2H6Cl4OTi", "ligands": {"OMe2": "dimethyl ether"}, "about": "Each species is calculated as one molecule in vacuum, in its lowest form found. Molecules are chosen to fill series, and some have never been made.", "series": ["The ions of MCl4(OMe2), in the gas", "The ions of Ti(OMe2)X4, in the gas", "The ions of TiCl4L (L neutral), in the gas", "Ions by the loss of Cl from MCl4(OMe2), in the gas", "Ions by the loss of X from Ti(OMe2)X4, in the gas", "Ions by the loss of Cl from TiCl4L (L neutral), in the gas", "Ions by the loss of OMe2 from MCl4(OMe2), in the gas", "Ions by the loss of OMe2 from Ti(OMe2)X4, in the gas", "Ions by the loss of L from TiCl4L (L neutral), in the gas"], "method": {"program": "PySCF 2.15.1, with density fitting. Our own code converges most of its orbitals, by direct minimisation, moves the atoms, and does some of its sums in a faster order.", "structures": "Relaxed in ωB97X-D3(BJ) and def2-TZVP (def2-SVP on C and H past 12 atoms), with core potentials beyond Kr, and with diffuse s and p functions for an anion. Differences of its forces gave the harmonic vibrations. Hirshfeld's charges and spins rest on spherical, spin-restricted Hartree–Fock atoms in their ground configurations, with fractional fillings.", "search": "A neutral's shapes, conformers and spins were searched with the learned potential OrbMol-v2, and then with DFT. Each ion was relaxed in its likely spins, first in def2-SVP, from the neutral's structure, from forms that the potential proposed and, with up to 8 atoms, from stretched and bent ones. It's the lowest form that any start reached, even if its bonds changed. Other isomers weren't searched for, and may lie lower. For TiCl4(OMe2)⁻, a low form with other bonds that the search had passed over was then tried in ωB97M-V. Whatever its spin, such a further form is given only if, with the shared terms, it's over 0.05 eV below the first in ωB97M-V, and below it in another functional too.", "energies": "Differences of single points on those structures, with all electrons and scalar relativity (X2C), in x2c-TZVPPall with diffuse s, p and d functions (on H, x2c-TZVPall with a diffuse s). Each electronic state is the lowest found in ωB97X-D3(BJ), and the other methods start from it. Open shells are unrestricted, and so is a singlet where that was found to lower it. The main method is ωB97M-V, whose VV10 term is added after convergence, and B2GP-PLYP is a double hybrid. Each species has the spin that is lowest in ωB97M-V, unless all three other functionals put another lower. PBE0, and r²SCAN more so, tend to spread a hole or an extra electron too widely, which makes such ions too stable. An anion counts only if it holds its electron, in ωB97M-V and at its own structure, since the energy of one that doesn't depends on the basis.", "shared_terms": "Every method's value includes the same spin–orbit shift, from two-component X2C with Boettger's screening, in a split-valence basis, with 30% exact and 70% non-collinear Slater exchange, whose spin part is scaled where a transition metal's spin would otherwise change. In tests that scaling itself lowered a state by up to 0.14 eV (2% of an ionisation energy), and which states had it isn't recorded. The shift can also miss much of a degenerate level's lowering, which matters most in small radicals of heavy metals. Adiabatic values and thresholds are for 0 K, with the same unscaled zero-point energies. Vertical ones have none. An affinity is positive where the anion lies below the neutral.", "neutrals_whose_search_was_refined_in_PBE0-D3(BJ)_in_dft": ["TiCl4(OMe2)", "TiCl4", "Me2O"]}, "checks_against_measurements": ["On 24 measured vertical ionisation energies of transition metals' compounds (d⁰ and d¹⁰ halides and oxides, metallocenes and two carbonyls), ωB97M-V is off by a mean of 0.22 eV (2.3%), which passes the limit of 5% that was set beforehand, as do its trends. It had no case like this one, so this counts as unchecked.", "On 23 measured adiabatic ionisation energies of transition metals' compounds (small oxides, carbonyls, Cp compounds and three monofluorides), ωB97M-V is off by a mean of 0.22 eV (2.9%), which passes the limit of 5% that was set beforehand, as do its trends. It had no case like this one, so this counts as unchecked.", "On 36 measured adiabatic electron affinities of transition metals' compounds (mostly oxides and carbonyls, with only two halides), ωB97M-V is off by a mean of 0.20 eV (9.8%), which passes the limit of 12% that was set beforehand, as do its trends. It had no case like this one, so this counts as unchecked.", "On 14 measured vertical detachment energies (two thirds of them of metal halides' closed-shell anions), ωB97M-V is off by a mean of 0.13 eV (2.7%), but that is too few to judge. It gave no value for 1 more. Its mean signed error is -2.0%, and its largest is 0.22 eV. Its differences between related molecules are 17% off, and 5 of the 5 that are clearly not zero have the right sign. The other methods' mean errors are PBE0-D3(BJ) 11.1% on 14, r²SCAN-D4 15.0% on 14, B2GP-PLYP-D3(BJ) 5.4% on 14, CCSD(T) 1.2% on 14.", "On 16 measured thresholds of dissociative ionisation (of halomethanes, three hydrides and three carbonyls), ωB97M-V is off by a mean of 0.25 eV (2.1%), which passes the limit of 3% that was set beforehand, as do its trends. It had no case like this one, so this counts as unchecked.", "Vertical affinities and the other thresholds have no check of their own."], "check_of_the_search": "120 of these molecules, of up to 25 atoms, were drawn at random and calculated again from other starts, with twice the search. Of 63 main-group ones, 59 kept their ionisation energies and adiabatic affinity within 0.05 eV (about 0.5% of an ionisation energy), and in 1 a value changed by over 0.2 eV or only one search found the ion. Of 57 with a transition metal, 54 kept their ionisation energies and adiabatic affinity within 0.05 eV (about 0.5% of an ionisation energy), and in none a value changed by over 0.2 eV or only one search found the ion.", "check_in_a_second_code": "Psi4 1.11 repeated ωB97M-V's single points for 56 small molecules drawn at random, from its own first guess and with no search for the electronic state. Of 99 adiabatic ionisation energies and affinities, 88 agree within 0.02 eV (about 0.2% of an ionisation energy, or 1% of an affinity), and 9 differ by over 0.1 eV. In 8 of those Psi4's total energies are the higher, as they would be if it stopped in a higher state. The median difference is 0.3 meV. ", "doubts": ["For 53 smaller compounds of Ti(IV), ωB97M-V's adiabatic affinities were a median 0.24 eV (14%) above CCSD(T)'s, its covalent bond energies 0.31 eV (8%) below, and its thresholds of attachment 0.37 eV (15%) below. The double hybrid's medians were within about 0.1 eV.", "Some of these results are doubtful; see the notes after them."], "ionisation": {"vertical_ionisation_energy": {"eV": {"ωB97M-V": 10.79, "PBE0-D3(BJ)": 10.4, "r²SCAN-D4": 10.04, "B2GP-PLYP-D3(BJ)": 10.68}, "agreement": "They agree on its sign, and span 0.75 eV (7% of ωB97M-V's).", "of_which_eV": {"spin–orbit": -0.02}}, "adiabatic_ionisation_energy": {"eV": {"ωB97M-V": 9.7, "PBE0-D3(BJ)": 9.52, "r²SCAN-D4": 9.48, "B2GP-PLYP-D3(BJ)": 9.63}, "agreement": "They agree on its sign, and span 0.22 eV (2% of ωB97M-V's).", "of_which_eV": {"zero-point": -0.01, "spin–orbit": 0.0}}, "the_ion's_relaxation_from_the_neutral's_structure_in_ωB97M-V_eV": -1.11, "the_orbital_that_is_emptied_in_ωB97M-V": {"percent_on": {"Cl 3p": 98}, "rms_radius_Å": 2.1, "without_that_electron_it_is_a": "doublet"}}, "attachment": {"vertical_electron_affinity": {"eV": {"ωB97M-V": 2.39, "PBE0-D3(BJ)": 2.15, "r²SCAN-D4": 1.76, "B2GP-PLYP-D3(BJ)": 1.95}, "agreement": "They agree on its sign, and span 0.63 eV (26% of ωB97M-V's).", "of_which_eV": {"spin–orbit": 0.0}}, "adiabatic_electron_affinity": {"eV": {"ωB97M-V": 2.97, "PBE0-D3(BJ)": 2.67, "r²SCAN-D4": 2.29, "B2GP-PLYP-D3(BJ)": 2.48}, "agreement": "They agree on its sign, and span 0.68 eV (23% of ωB97M-V's).", "of_which_eV": {"zero-point": 0.04, "spin–orbit": 0.0}}, "anion's_vertical_detachment_energy": {"eV": {"ωB97M-V": 3.39, "PBE0-D3(BJ)": 3.07, "r²SCAN-D4": 2.59, "B2GP-PLYP-D3(BJ)": 2.85}, "agreement": "They agree on its sign, and span 0.80 eV (24% of ωB97M-V's).", "of_which_eV": {"spin–orbit": 0.0}}, "the_ion's_relaxation_from_the_neutral's_structure_in_ωB97M-V_eV": -0.54, "the_extra_electron's_orbital_in_the_relaxed_anion_in_ωB97M-V": {"percent_on": {"Ti 3d": 76, "Cl 3p": 17, "beyond the free atoms' filled and partly filled shells": 7}, "rms_radius_Å": 1.3, "without_that_electron_it_is_a": "singlet"}}, "breaking": {"a_threshold_is": "The least energy that an electron has to bring, for two parts at rest in their lowest forms. An ion can appear later than that, since no barrier or rate of breaking is calculated, and attachment happens only at the molecule's resonances, which aren't calculated either. A negative threshold means that the step gives out energy. To break a bond into neutrals or an ion pair, an electron usually has to excite the molecule first, which can take several eV more than the energy given. Only the breaks that are listed were calculated, and another, such as one within a ligand or the loss of H2 or HX, may need less.", "breaks": [{"parts": [{"species": "TiCl3(OMe2)", "name": "trichloro(dimethyl ether)titanium", "spins": {"TiCl3(OMe2)": "doublet", "TiCl3(OMe2)⁺": "singlet", "TiCl3(OMe2)⁻": "triplet"}, "in_ωB97M-V_eV": {"adiabatic ionisation energy": 7.45, "adiabatic electron affinity": 1.56}}, {"species": "Cl", "name": "chlorine atom", "spins": {"Cl": "doublet", "Cl⁺": "triplet", "Cl⁻": "singlet"}, "in_ωB97M-V_eV": {"adiabatic ionisation energy": 12.99, "adiabatic electron affinity": 3.59}}], "thresholds": [{"bond dissociation energy at 0 K": "TiCl4(OMe2) → TiCl3(OMe2) + Cl", "eV": {"ωB97M-V": 2.83, "PBE0-D3(BJ)": 3.04, "r²SCAN-D4": 3.5, "B2GP-PLYP-D3(BJ)": 3.24}, "agreement": "They agree on its sign, and span 0.67 eV (24% of ωB97M-V's).", "of_which_eV": {"zero-point": -0.07, "spin–orbit": -0.04}}, {"dissociative ionisation": "e⁻ + TiCl4(OMe2) → TiCl3(OMe2)⁺ + Cl + 2 e⁻", "eV": {"ωB97M-V": 10.28, "PBE0-D3(BJ)": 10.25, "r²SCAN-D4": 10.32, "B2GP-PLYP-D3(BJ)": 10.23}, "agreement": "They agree on its sign, and span 0.09 eV (1% of ωB97M-V's).", "of_which_eV": {"zero-point": -0.04, "spin–orbit": -0.04}, "dissociation_energy_of_TiCl4(OMe2)⁺_into_these_in_ωB97M-V_eV": 0.59}, {"dissociative ionisation": "e⁻ + TiCl4(OMe2) → TiCl3(OMe2) + Cl⁺ + 2 e⁻", "eV": {"ωB97M-V": 15.82, "PBE0-D3(BJ)": 16.01, "r²SCAN-D4": 16.52, "B2GP-PLYP-D3(BJ)": 16.13}, "agreement": "They agree on its sign, and span 0.70 eV (4% of ωB97M-V's).", "of_which_eV": {"zero-point": -0.07, "spin–orbit": -0.01}, "dissociation_energy_of_TiCl4(OMe2)⁺_into_these_in_ωB97M-V_eV": 6.12}, {"dissociative attachment": "e⁻ + TiCl4(OMe2) → TiCl3(OMe2)⁻ + Cl", "eV": {"ωB97M-V": 1.27, "PBE0-D3(BJ)": 1.65, "r²SCAN-D4": 2.28, "B2GP-PLYP-D3(BJ)": 1.86}, "agreement": "They agree on its sign, and span 1.01 eV (80% of ωB97M-V's).", "of_which_eV": {"zero-point": -0.1, "spin–orbit": -0.04}, "dissociation_energy_of_TiCl4(OMe2)⁻_into_these_in_ωB97M-V_eV": 4.24}, {"dissociative attachment": "e⁻ + TiCl4(OMe2) → TiCl3(OMe2) + Cl⁻", "eV": {"ωB97M-V": -0.75, "PBE0-D3(BJ)": -0.48, "r²SCAN-D4": -0.08, "B2GP-PLYP-D3(BJ)": -0.27}, "agreement": "They agree on its sign, and span 0.67 eV (89% of ωB97M-V's).", "of_which_eV": {"zero-point": -0.07, "spin–orbit": 0.0}, "dissociation_energy_of_TiCl4(OMe2)⁻_into_these_in_ωB97M-V_eV": 2.22}, {"ion pair": "e⁻ + TiCl4(OMe2) → TiCl3(OMe2)⁺ + Cl⁻ + e⁻", "eV": {"ωB97M-V": 6.7, "PBE0-D3(BJ)": 6.73, "r²SCAN-D4": 6.75, "B2GP-PLYP-D3(BJ)": 6.72}, "agreement": "They agree on its sign, and span 0.05 eV (1% of ωB97M-V's).", "of_which_eV": {"zero-point": -0.04, "spin–orbit": 0.0}}]}, {"parts": [{"species": "TiCl4", "name": "titanium tetrachloride", "spins": {"TiCl4": "singlet", "TiCl4⁺": "doublet", "TiCl4⁻": "doublet"}, "in_ωB97M-V_eV": {"adiabatic ionisation energy": 11.32, "adiabatic electron affinity": 3.11}}, {"species": "Me2O", "name": "dimethyl ether", "spins": {"Me2O": "singlet", "Me2O⁺": "doublet"}, "in_ωB97M-V_eV": {"adiabatic ionisation energy": 9.73}, "notes": ["No form of Me2O⁻ was found that holds its electron and lies less than 1 eV above Me2O, in ωB97X-D3(BJ) and without zero-point energy."]}], "thresholds": [{"bond dissociation energy at 0 K": "TiCl4(OMe2) → TiCl4 + Me2O", "eV": {"ωB97M-V": 0.41, "PBE0-D3(BJ)": 0.37, "r²SCAN-D4": 0.38, "B2GP-PLYP-D3(BJ)": 0.44}, "agreement": "They agree on its sign, and span 0.07 eV (17% of ωB97M-V's).", "of_which_eV": {"zero-point": -0.07, "spin–orbit": 0.0}}, {"dissociative ionisation": "e⁻ + TiCl4(OMe2) → TiCl4⁺ + Me2O + 2 e⁻", "eV": {"ωB97M-V": 11.73, "PBE0-D3(BJ)": 11.51, "r²SCAN-D4": 11.5, "B2GP-PLYP-D3(BJ)": 11.73}, "agreement": "They agree on its sign, and span 0.23 eV (2% of ωB97M-V's).", "of_which_eV": {"zero-point": -0.08, "spin–orbit": 0.0}, "dissociation_energy_of_TiCl4(OMe2)⁺_into_these_in_ωB97M-V_eV": 2.03}, {"dissociative ionisation": "e⁻ + TiCl4(OMe2) → TiCl4 + Me2O⁺ + 2 e⁻", "eV": {"ωB97M-V": 10.15, "PBE0-D3(BJ)": 9.95, "r²SCAN-D4": 9.85, "B2GP-PLYP-D3(BJ)": 10.26}, "agreement": "They agree on its sign, and span 0.41 eV (4% of ωB97M-V's).", "of_which_eV": {"zero-point": -0.18, "spin–orbit": 0.0}, "dissociation_energy_of_TiCl4(OMe2)⁺_into_these_in_ωB97M-V_eV": 0.45}, {"dissociative attachment": "e⁻ + TiCl4(OMe2) → TiCl4⁻ + Me2O", "eV": {"ωB97M-V": -2.7, "PBE0-D3(BJ)": -2.47, "r²SCAN-D4": -2.06, "B2GP-PLYP-D3(BJ)": -2.2}, "agreement": "They agree on its sign, and span 0.64 eV (24% of ωB97M-V's).", "of_which_eV": {"zero-point": -0.11, "spin–orbit": 0.0}, "dissociation_energy_of_TiCl4(OMe2)⁻_into_these_in_ωB97M-V_eV": 0.27}, {"ion pair": "e⁻ + TiCl4(OMe2) → TiCl4⁻ + Me2O⁺ + e⁻", "eV": {"ωB97M-V": 7.04, "PBE0-D3(BJ)": 7.12, "r²SCAN-D4": 7.4, "B2GP-PLYP-D3(BJ)": 7.62}, "agreement": "They agree on its sign, and span 0.58 eV (8% of ωB97M-V's).", "of_which_eV": {"zero-point": -0.21, "spin–orbit": 0.0}}]}], "notes": ["In ωB97M-V the lowest dissociative ionisation here is e⁻ + TiCl4(OMe2) → TiCl4 + Me2O⁺ + 2 e⁻, at 10.15 eV. Another is lower in B2GP-PLYP-D3(BJ).", "In ωB97M-V the lowest dissociative attachment here is e⁻ + TiCl4(OMe2) → TiCl4⁻ + Me2O, at -2.70 eV. It's the lowest in the other methods too."]}, "structures": [{"species": "TiCl4(OMe2)", "spin": "singlet", "in_ωB97X-D3(BJ)": {"parts": [{"part": "Ti", "count": 1, "Hirshfeld_charge_e": 0.39}, {"part": "Cl", "count": 3, "distances_Å": {"Ti–Cl": 2.19}, "Hirshfeld_charge_e": -0.14}, {"part": "Cl", "count": 1, "distances_Å": {"Ti–Cl": 2.207}, "Hirshfeld_charge_e": -0.16}, {"part": "OMe2", "count": 1, "distances_Å": {"Ti–O": 2.3}, "Hirshfeld_charge_e": 0.18}], "angles_degrees": {"Cl–Ti–Cl": [96, 97, 116, 120], "Cl–Ti–O": [81, 84, 85, 177]}, "zero_point_energy_eV": 2.422, "atoms_Å": "Ti 0.000 0.000 0.000; Cl 0.516 -0.752 -1.990; Cl -0.593 2.108 0.269; Cl 2.041 0.248 0.726; Cl -0.617 -1.517 1.454; C -2.511 0.494 -1.986; O -2.169 -0.149 -0.750; C -3.232 0.014 0.198; H -2.614 1.580 -1.830; H -1.709 0.293 -2.703; H -3.458 0.074 -2.359; H -2.966 -0.542 1.102; H -3.365 1.082 0.436; H -4.161 -0.396 -0.230"}}, {"species": "TiCl4(OMe2)⁺", "spin": "doublet", "⟨S²⟩_in_ωB97M-V": 0.76, "starts_relaxed": {"by the learned potential": 24, "by DFT": 3}, "in_ωB97X-D3(BJ)": {"parts": [{"part": "Ti", "count": 1, "Hirshfeld_charge_e": 0.45, "Hirshfeld_spin": 0.01}, {"part": "Cl", "count": 2, "distances_Å": {"Ti–Cl": 2.125}, "Hirshfeld_charge_e": -0.01, "Hirshfeld_spin": 0.0}, {"part": "Cl", "count": 1, "distances_Å": {"Ti–Cl": 2.321}, "Hirshfeld_charge_e": 0.04, "Hirshfeld_spin": 0.45}, {"part": "Cl", "count": 1, "distances_Å": {"Ti–Cl": 2.325}, "Hirshfeld_charge_e": 0.1, "Hirshfeld_spin": 0.54}, {"part": "OMe2", "count": 1, "distances_Å": {"Ti–O": 2.018}, "Hirshfeld_charge_e": 0.43, "Hirshfeld_spin": 0.0}], "angles_degrees": {"Cl–Ti–Cl": [66, 98, 111, 124], "Cl–Ti–O": [86, 98, 151]}, "zero_point_energy_eV": 2.413, "atoms_Å": "Ti 0.000 0.000 0.000; Cl 0.796 -0.804 -1.799; Cl -0.101 2.273 0.457; Cl 1.965 0.889 0.868; Cl -0.307 -1.527 1.447; C -2.254 0.797 -1.888; O -1.916 0.194 -0.603; C -3.002 0.322 0.362; H -2.412 1.876 -1.747; H -1.421 0.609 -2.573; H -3.166 0.309 -2.259; H -2.698 -0.197 1.277; H -3.185 1.389 0.558; H -3.892 -0.158 -0.066"}}, {"species": "TiCl4(OMe2)⁻", "spin": "doublet", "⟨S²⟩_in_ωB97M-V": 0.75, "starts_relaxed": {"by the learned potential": 24, "by DFT": 3}, "in_ωB97X-D3(BJ)": {"parts": [{"part": "Ti", "count": 1, "Hirshfeld_charge_e": 0.25, "Hirshfeld_spin": 0.9}, {"part": "Cl", "count": 2, "distances_Å": {"Ti–Cl": 2.316}, "Hirshfeld_charge_e": -0.31, "Hirshfeld_spin": 0.02}, {"part": "Cl", "count": 1, "distances_Å": {"Ti–Cl": 2.326}, "Hirshfeld_charge_e": -0.3, "Hirshfeld_spin": 0.0}, {"part": "Cl", "count": 1, "distances_Å": {"Ti–Cl": 2.31}, "Hirshfeld_charge_e": -0.35, "Hirshfeld_spin": 0.03}, {"part": "OMe2", "count": 1, "distances_Å": {"Ti–O": 2.321}, "Hirshfeld_charge_e": 0.04, "Hirshfeld_spin": 0.02}], "angles_degrees": {"Cl–Ti–Cl": [95, 98, 111, 122], "Cl–Ti–O": [81, 84, 176]}, "zero_point_energy_eV": 2.383, "atoms_Å": "Ti 0.000 0.000 0.000; Cl 0.531 -0.906 -2.064; Cl -0.635 2.222 0.260; Cl 2.148 0.323 0.784; Cl -0.656 -1.652 1.485; C -2.488 0.502 -1.994; O -2.186 -0.147 -0.765; C -3.223 0.038 0.189; H -2.578 1.591 -1.838; H -1.663 0.291 -2.684; H -3.433 0.100 -2.402; H -2.935 -0.515 1.091; H -3.337 1.110 0.425; H -4.171 -0.363 -0.213"}}], "notes_on_the_results": {"doubts": ["ωB97M-V lies 0.38 eV outside the other functionals' range for e⁻ + TiCl4(OMe2) → TiCl3(OMe2)⁻ + Cl (and over 0.3 eV for the anion's vertical detachment energy), so the main value is unsure. In smaller compounds of transition metals where it did so, CCSD(T) usually lay towards the others."]}, "run_times": ["ωB97X-D3(BJ) relaxations of a neutral species, with its vibrations, and its single points in four functionals and with spin–orbit coupling, and its ions at that structure, its Hartree–Fock orbitals and its dipole in small fields, in PySCF, 2 runs (13 to 14 atoms): 1,372 to 1,663 s each on 8 vCPUs (AMD EPYC).", "search over the ions' shapes, conformers and spins, with the learned potential OrbMol-v2, 4 runs (5 to 14 atoms): 18 to 51 s each on 4 vCPUs (AMD EPYC, Intel Xeon).", "ωB97X-D3(BJ) relaxations of a cation, with its vibrations, and its single points in four functionals and with spin–orbit coupling, in PySCF, 2 runs (13 to 14 atoms): 637 to 1,579 s each on 8 vCPUs (AMD EPYC).", "ωB97X-D3(BJ) relaxations of an anion, with its vibrations, and its single points in four functionals and with spin–orbit coupling, in PySCF, 3 runs (13 to 14 atoms): 829 to 2,443 s each on 8 vCPUs (AMD EPYC).", "search over shapes, conformers and spins, with the learned potential OrbMol-v2 (13 atoms): 26 s on 4 vCPUs (AMD EPYC).", "ωB97X-D3(BJ) relaxations of a neutral species, with its vibrations, and its single points in four functionals and with spin–orbit coupling, and its ions at that structure, its Hartree–Fock orbitals and its dipole in small fields, in PySCF, 3 runs (1 to 9 atoms): 20 to 949 s each on 4 vCPUs (AMD EPYC).", "ωB97X-D3(BJ) relaxations of a cation, with its vibrations, and its single points in four functionals and with spin–orbit coupling, in PySCF, 3 runs (1 to 9 atoms): 14 to 851 s each on 4 vCPUs (AMD EPYC).", "ωB97X-D3(BJ) relaxations of an anion, with its vibrations, and its single points in four functionals and with spin–orbit coupling, in PySCF, 2 runs (1 to 5 atoms): 13 to 636 s each on 4 vCPUs (AMD EPYC).", "ωB97X-D3(BJ) relaxations of an anion, in PySCF (9 atoms): 27 s on 4 vCPUs (AMD EPYC)."]}